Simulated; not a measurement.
{"title": "HCl breaking the Si–O back bond of (*O)₃Si(OH), on amorphous SiO₂ with 4.1 OH per nm², at site 1", "sort": "cleavage of a back bond", "process": "chemical etching, by neutral molecules or atoms in a vacuum, with no ions, light or solvent", "equation": "(*O)₃Si(OH) + HCl(g) → (*O)₂SiCl(OH) + *OH", "notation": "A star marks an atom that is bound to the rest of the solid, a dot a dangling bond, and (g) one molecule or atom in the gas.", "surface": "amorphous SiO₂ with 4.1 OH per nm². The values are those of this slab's site 1 alone, and a glass's other sites can differ widely, even with the same formula.", "molecules": ["HCl, hydrogen chloride"], "series": [{"series": "A molecule breaks one of a surface atom's bonds (the proton's relay: none; the surface: amorphous SiO₂ with 4.1 OH per nm²; the site: 1; the bond: to *O (a back bond); the atom's end groups: (OH); the atom's bonds to the solid: 3)", "what_changes": "the etchant", "here": "HCl"}, {"series": "A molecule breaks one of a surface atom's bonds (the etchant: HCl; the proton's relay: none; the surface: amorphous SiO₂ with 4.1 OH per nm²; the site: 1; the bond: to *O (a back bond); the atom's bonds to the solid: 3)", "what_changes": "the atom's end groups", "here": "(OH)"}, {"series": "A molecule breaks one of a surface atom's bonds (the etchant: HCl; the proton's relay: none; the atom's end groups: (OH); the atom's bonds to the solid: 3; the kind of bond: one to the solid)", "what_changes": "the surface and its site, and where an atom has unlike bonds the one that breaks", "here": "amorphous SiO₂ with 4.1 OH per nm²; site 1; (*O)₃Si(OH); bond to *O (a back bond)"}], "method": {"slab": "The slab was cut from a glass that the learned potential PET-MAD-S 1.6 quenched from the melt, and that r²SCAN+rVV10 relaxed to zero stress. Its lower part is held, and the cut bonds there are capped with H or OH. That potential chose which silanols to condense, and annealed the top, and r²SCAN+rVV10 then chose among several forms. For this record DFT relaxed all but the 34 held atoms of the slab's 101 (Si₂₉H₁₂O₆₀), in a periodic cell of 12.05 by 12.04 Å at 91° (1.45 nm²) that is 25 Å high.", "dft": "Plane-wave PAW DFT, with a cutoff of 540 eV (around which the plane waves fade out), the Γ point alone, Gaussian smearing of 0.01 eV and a dipole correction. Each gas is one molecule in a box, at the same cutoff. Structures were converged on r²SCAN+rVV10's own forces, to 0.03 eV/Å unless a doubt says otherwise, by our optimiser, in which a learned potential only chooses the next point. Each energy is then a single point with a search for lower electronic states, magnetic ones included. The values in HSE06-D3(BJ), rev-vdW-DF2, RPBE and ωB97M-V are such single points on r²SCAN+rVV10's structures, and not those methods' own minima or saddles. RPBE has no dispersion term, so can put a state that dispersion binds, as it does a large adsorbed molecule, far too high.", "search": "Paths were searched with the potential PET-MAD (PET-MAD-S 1.6, learned from r²SCAN without spin), with D3(BJ) added. From 3 choices of reacting atoms it relaxed 179 poses with the bonds half made, tried to climb from 26 of them to saddles, and drove the bonds from 16 other starts, and found 31 paths, repeats included. 5 of the lowest paths were then tried in DFT. The record gives one that runs downhill from the gas if there is one, and otherwise the lowest, preferring those without side reactions. Each saddle has a negative curvature in DFT, and was followed down on both sides. A lower path, or another reaction altogether, may exist. Any barrier between the gas and the path's start wasn't searched for in DFT. Beside those counts, a second search from 40 new starts, with another learned potential, offered DFT one further path. The path that is given came from it. Adsorbed forms were then sought again, by 114 relaxations on PET-MAD, this time also keeping those in which a proton passes to a base. DFT relaxed none of the new forms.", "clusters": "A value “on a cluster” is the slab's in ωB97M-V, plus the named method's less ωB97M-V's on H7ClO4Si2, which is cut from each structure around the reacting atoms, with H on its 5 cut bonds. A gas is its own cluster. Those runs are the DFT code's, all-electron and scalar-relativistic, with the functionals in x2c-TZVPPall with added diffuse functions, and with no counterpoise correction. CCSD(T) is on restricted Hartree–Fock orbitals, with a frozen core and frozen natural orbitals, in x2c-TZVPPall, and MP2 adds the step to x2c-QZVPPall with diffuse functions, without extrapolating. Whatever the cluster leaves out, such as most of a molecule's binding by dispersion, stays the hybrid's. As a test of the cut, the change from r²SCAN+rVV10 to ωB97M-V in the barrier differs by 0.03 eV between cluster and slab, or 3% of that value. The lowest product has a cluster of its own, around its reacting atoms and any other changed bonds, which is cut from the surface before the step too. No test of that cut is given.", "zero_point_terms": "They are harmonic, from the vibrations of 9 atoms at and around the reacting bonds, with all the others held.", "warnings": "The optimiser's points go through the program's interface for dynamics, which can warn of a trajectory's energy whenever the search jumps to an unrelated structure. A real change of electronic state at a given structure shows against its single point, and is then listed as a doubt."}, "known_errors": ["Where 17 saddles from the same search were set against experiments, mostly for small molecules on silicon and metals, r²SCAN+rVV10's energy from the gas was off by 0.38 eV on average (70% of their mean size), and too low in 16. Against seven measured activation energies of eliminations from silanes, halodisilanes and germanes in the gas, r²SCAN+rVV10 with zero-point terms was off by 0.18 eV on average (8%), and missed our mark on the changes between like reactions (0.28 eV off, or about 100% of their mean size). On those molecules ωB97M-V (7%) and CCSD(T) (5%) met our marks. The highest step of one atom's removal didn't predict the measured activation energies of eight whole etches of Si and SiO₂, and missed our mark. Three of those, all by halogens or their atoms, had a stage for which no path to a stable product was found, and the other five were off by 0.8 eV on average (about 80%).", "In a random 44 steps with a whole barrier, a harder search from another seed moved that by a mean 0.04 eV (3%), and lowered no highest saddle by over 0.05 eV, but in two it found only a barrier 0.3 or 0.5 eV (5 or 48%) higher. Of eight with a partial or stray path, it lowered one by 1.05 eV (75% of those barriers' mean). Of 11 with no barrier, it gave a saddle in one. ", "Energies are electronic ones, extrapolated to no smearing, with no zero-point, thermal or entropy terms and no spin–orbit coupling. They hold for this slab and coverage, and the slab's size wasn't varied for this case.", "A lower adsorbed form may still lie nearby. "], "doubts": ["This is one patch of 1.5 nm² of one glass, whose sites differ from each other and from other patches'. It has strained small rings, and hollows about 5 Å deep."], "reacting_bonds": {"mechanism_searched": "The reacting Si atom gains Cl, and the O atom from which it parts gains H.", "site_and_mechanism": "directly", "bonds_to_form": ["Si74–Cl102", "O77–H103"], "bonds_to_break": ["Cl102–H103", "Si74–O77"]}, "outcome": "One saddle was found on the path.", "values": [{"quantity": "barrier", "definition": "The energy of the saddle less that of the adsorbed complex. The path itself starts 0.32 eV above the latter, and no barrier between those two was calculated.", "eV": {"r²SCAN+rVV10": 1.25, "CCSD(T) on a cluster": 1.33, "HSE06-D3(BJ)": 1.25, "rev-vdW-DF2": 1.24, "RPBE": 1.38, "ωB97M-V": 1.22}, "agreement": "The slab's 4 methods with dispersion span 0.03 eV, or 2% of r²SCAN+rVV10's value.", "zero_point_term_to_add_eV": {"r²SCAN+rVV10": 0.04}}, {"quantity": "saddle's energy from the gas", "definition": "The energy of the saddle less that of the reactants apart. It's negative where the saddle lies below the gas's level.", "eV": {"r²SCAN+rVV10": 0.74, "CCSD(T) on a cluster": 0.94, "HSE06-D3(BJ)": 0.76, "rev-vdW-DF2": 0.77, "RPBE": 1.21, "ωB97M-V": 0.81}, "agreement": "The slab's 4 methods with dispersion agree on the sign, and span 0.07 eV, or 9% of r²SCAN+rVV10's value. RPBE, without dispersion, has the same sign as r²SCAN+rVV10.", "zero_point_term_to_add_eV": {"r²SCAN+rVV10": 0.1}}, {"quantity": "reverse barrier", "definition": "The energy of the saddle less that of the path's end.", "eV": {"r²SCAN+rVV10": 0.23, "CCSD(T) on a cluster": 0.31, "HSE06-D3(BJ)": 0.22, "rev-vdW-DF2": 0.2, "RPBE": 0.19, "ωB97M-V": 0.27}, "agreement": "The slab's 4 methods with dispersion span 0.07 eV, or 30% of r²SCAN+rVV10's value.", "zero_point_term_to_add_eV": {"r²SCAN+rVV10": -0.04}}, {"quantity": "adsorption energy", "definition": "The energy of the adsorbed complex less that of the reactants apart. It's negative where the gas binds, before it reacts. Only places near the reacting sites were searched.", "eV": {"r²SCAN+rVV10": -0.52, "CCSD(T) on a cluster": -0.39, "HSE06-D3(BJ)": -0.49, "rev-vdW-DF2": -0.47, "RPBE": -0.17, "ωB97M-V": -0.41}, "agreement": "The slab's 4 methods with dispersion agree on the sign, and span 0.11 eV, or 21% of r²SCAN+rVV10's value. RPBE, without dispersion, has the same sign as r²SCAN+rVV10.", "zero_point_term_to_add_eV": {"r²SCAN+rVV10": 0.06}}, {"quantity": "reaction energy", "definition": "The energy of the path's end less that of the reactants apart. It's negative where the step releases energy. The product is the minimum in which this path ends, and may not be the lowest.", "eV": {"r²SCAN+rVV10": 0.5, "CCSD(T) on a cluster": 0.62, "HSE06-D3(BJ)": 0.54, "rev-vdW-DF2": 0.57, "RPBE": 1.02, "ωB97M-V": 0.54}, "agreement": "The slab's 4 methods with dispersion agree on the sign, and span 0.07 eV, or 14% of r²SCAN+rVV10's value. RPBE, without dispersion, has the same sign as r²SCAN+rVV10.", "zero_point_term_to_add_eV": {"r²SCAN+rVV10": 0.13}}, {"quantity": "reaction energy to the lowest product found", "definition": "The same equation's energy, to the lowest product found, which was built from another halogen's product of this step, and relaxed by DFT. No path to that product was calculated. This case's series take this value. Its route or site: directly. In it Si74 is bonded to O77, O63, O98 and Cl102; O78 is bonded to H103 and Si71; Cl102 is bonded to Si74; H103 is bonded to O78.", "eV": {"r²SCAN+rVV10": -1.11, "CCSD(T) on a cluster": -0.99, "HSE06-D3(BJ)": -1.18, "rev-vdW-DF2": -1.08, "RPBE": -0.95, "ωB97M-V": -1.07}, "agreement": "The slab's 4 methods with dispersion agree on the sign, and span 0.11 eV, or 10% of r²SCAN+rVV10's value. RPBE, without dispersion, has the same sign as r²SCAN+rVV10."}], "rate_constants": {"about": "log₁₀ of rates in s⁻¹ over one saddle at one site, by harmonic transition-state theory. Each takes its method's energies, and r²SCAN+rVV10's quantum vibrations of the atoms that the zero-point terms cover, with those under 50 cm⁻¹ raised to that. The spread is that of the methods with dispersion. It isn't the whole error, since tunnelling, other paths, anharmonic motion and the other atoms' entropy are left out. None is given where a barrier is too low for the theory, or from a molecule that the method binds by under 3kT. They haven't been checked against measurements, and aren't rates of growth or etching.", "tables": [{"of": "From the gas over the saddle. It's for a free site and an ideal gas at 1 Torr, and holds while adsorbed molecules mostly desorb again. None is given where they would mostly fill the site.", "rates": [{"celsius": 25, "log10_per_second": {"r²SCAN+rVV10": -11.7, "CCSD(T) on a cluster": -15.1, "HSE06-D3(BJ)": -12.1, "rev-vdW-DF2": -12.2, "RPBE": -19.7, "ωB97M-V": -13.0}, "spread_in_decades": 3.4}, {"celsius": 250, "log10_per_second": {"r²SCAN+rVV10": -5.8, "CCSD(T) on a cluster": -7.7, "HSE06-D3(BJ)": -6.0, "rev-vdW-DF2": -6.1, "RPBE": -10.4, "ωB97M-V": -6.5}, "spread_in_decades": 1.9}, {"celsius": 600, "log10_per_second": {"r²SCAN+rVV10": -2.6, "CCSD(T) on a cluster": -3.8, "HSE06-D3(BJ)": -2.7, "rev-vdW-DF2": -2.8, "RPBE": -5.4, "ωB97M-V": -3.0}, "spread_in_decades": 1.2}]}, {"of": "From the adsorbed complex over the saddle. The molecule can desorb instead, so this doesn't rank gases by how readily they react.", "rates": [{"celsius": 25, "log10_per_second": {"r²SCAN+rVV10": -9.8, "CCSD(T) on a cluster": -11.0, "HSE06-D3(BJ)": -9.8, "rev-vdW-DF2": -9.6, "RPBE": -12.0, "ωB97M-V": -9.2}, "spread_in_decades": 1.8}, {"celsius": 250, "log10_per_second": {"r²SCAN+rVV10": -0.4, "CCSD(T) on a cluster": -1.1, "HSE06-D3(BJ)": -0.4, "rev-vdW-DF2": -0.3, "RPBE": null, "ωB97M-V": 0.0}, "spread_in_decades": 1.1}, {"celsius": 600, "log10_per_second": {"r²SCAN+rVV10": 4.6, "CCSD(T) on a cluster": 4.2, "HSE06-D3(BJ)": 4.6, "rev-vdW-DF2": 4.7, "RPBE": null, "ωB97M-V": 4.8}, "spread_in_decades": 0.6}]}, {"of": "Backwards from the path's end over the saddle.", "rates": [{"celsius": 25, "log10_per_second": {"r²SCAN+rVV10": 9.2, "CCSD(T) on a cluster": 7.7, "HSE06-D3(BJ)": 9.4, "rev-vdW-DF2": 9.7, "RPBE": 9.8, "ωB97M-V": 8.4}, "spread_in_decades": 2.0}, {"celsius": 250, "log10_per_second": {"r²SCAN+rVV10": 10.6, "CCSD(T) on a cluster": 9.7, "HSE06-D3(BJ)": 10.7, "rev-vdW-DF2": 10.9, "RPBE": 10.9, "ωB97M-V": 10.1}, "spread_in_decades": 1.2}, {"celsius": 600, "log10_per_second": {"r²SCAN+rVV10": 11.3, "CCSD(T) on a cluster": 10.8, "HSE06-D3(BJ)": 11.3, "rev-vdW-DF2": 11.5, "RPBE": 11.5, "ωB97M-V": 11.0}, "spread_in_decades": 0.7}]}]}, "notes": ["Where two minima follow each other on the path, the saddle between them wasn't located. They can differ in conformation or in bonding.", "Si74–O77 parted between intermediate 1 and the path's end, along a rough scan that rose by 0.03 eV at most and stayed below the highest saddle."], "states": {"about": "All of these are r²SCAN+rVV10's, unless a key names another method. An atom's number is its place in the cell, and a bonded neighbour is any atom within about 1.3 times the sum of the covalent radii, which at a saddle can be a mere contact. Energies count from the surface before the step, with any arriving gas far away. An imaginary wavenumber is from DFT's curvature along a direction that the optimiser's model gave, so its size is a lower limit. Stiff vibrations are the harmonic ones above 1300 cm⁻¹, of the atoms around the reacting bonds alone. A slab's gap and edges are those of the whole thin slab at its k-points, surface states and underside included, so they aren't the material's own. Where a molecule has no bound empty level, its LUMO is a state of its box. The dipole is the whole cell's, and is positive where its positive end is on top.", "in_order": [{"state": "the surface before the step", "is": "a minimum", "lengths_Å": {"Si74–O77": 1.61}, "stiff_vibrations_per_cm": [3476], "bonded_neighbours_Å": {"Si74": "O98 1.59, O77 1.61, O78 1.64, O63 1.65", "O77": "Si69 1.60, Si74 1.61"}, "bader_charges_e": {"Si74": 3.35, "O77": -1.68}, "gap_eV": {"r²SCAN+rVV10": 6.22, "HSE06-D3(BJ)": 7.34}, "band_edges_from_the_vacuum_eV": {"r²SCAN+rVV10": {"highest_filled": -8.15, "lowest_empty": -1.93}, "HSE06-D3(BJ)": {"highest_filled": -9.09, "lowest_empty": -1.75}}, "dipole_e_Å": -0.49, "angles_deg": {"Si74–O77–Si69": 132}}, {"state": "the arriving gas", "is": "a molecule of HCl", "lengths_Å": {"Cl102–H103": 1.28}, "stiff_vibrations_per_cm": [2974], "bonded_neighbours_Å": {"Cl102": "H103 1.28", "H103": "Cl102 1.28"}, "bader_charges_e": {"Cl102": -0.29, "H103": 0.29}, "homo_lumo_gap_eV": {"r²SCAN+rVV10": 7.77, "HSE06-D3(BJ)": 8.29}}, {"state": "the adsorbed complex", "is": "a minimum off the path, the lowest that was found with the gas whole, which may lie at another site", "energy_eV": -0.52, "lengths_Å": {"Cl102–H103": 1.34, "H103–O98": 1.63, "Cl102–H93": 2.28}, "stiff_vibrations_per_cm": [2187, 3205], "bonded_neighbours_Å": {"H93": "O92 0.97", "O98": "H99 0.99, Si74 1.62", "Cl102": "H103 1.34", "H103": "Cl102 1.34"}, "bader_charges_e": {"H93": 0.62, "O98": -1.47, "Cl102": -0.46, "H103": 0.42, "sum over the atoms from the gas": -0.03}, "gap_eV": {"r²SCAN+rVV10": 6.37, "HSE06-D3(BJ)": 7.3}, "dipole_e_Å": -0.68}, {"state": "the path's start", "is": "a minimum", "energy_eV": -0.2, "lengths_Å": {"Si74–Cl102": 3.84, "O77–H103": 2.03, "Cl102–H103": 1.29, "Si74–O77": 1.63}}, {"state": "the saddle", "is": "a saddle", "energy_eV": 0.74, "lengths_Å": {"Si74–Cl102": 2.6, "O77–H103": 1.02, "Cl102–H103": 1.91, "Si74–O77": 1.76}, "angles_deg": {"H103–Cl102–Si74": 57, "O77–Si74–Cl102": 72, "Cl102–H103–O77": 127, "Si74–O77–H103": 104}, "imaginary_wavenumber_per_cm": 114, "stiff_vibrations_per_cm": [2842, 3359], "bonded_neighbours_Å": {"Si74": "O98 1.61, O63 1.63, O78 1.68, O77 1.76, Cl102 2.60", "O77": "H103 1.02, Si69 1.70, Si74 1.76", "Cl102": "Si74 2.60", "H103": "O77 1.02"}, "bader_charges_e": {"Si74": 3.29, "O77": -1.57, "Cl102": -0.73, "H103": 0.66, "sum over the atoms from the gas": -0.07}, "gap_eV": {"r²SCAN+rVV10": 5.28, "HSE06-D3(BJ)": 6.16}, "dipole_e_Å": -0.67}, {"state": "intermediate 1", "is": "a minimum", "energy_eV": 0.69, "lengths_Å": {"Si74–Cl102": 2.29, "O77–H103": 0.97, "Cl102–H103": 2.21, "Si74–O77": 1.83}}, {"state": "the path's end", "is": "a minimum", "energy_eV": 0.5, "lengths_Å": {"Si74–Cl102": 2.06, "O77–H103": 0.96, "Cl102–H103": 2.36, "Si74–O77": 2.78}, "stiff_vibrations_per_cm": [3346, 3826], "bonded_neighbours_Å": {"Si74": "O63 1.63, O98 1.63, O78 1.65, Cl102 2.06", "O77": "H103 0.96, Si69 1.61", "Cl102": "Si74 2.06", "H103": "O77 0.96"}, "bader_charges_e": {"Si74": 3.27, "O77": -1.45, "Cl102": -0.78, "H103": 0.62, "sum over the atoms from the gas": -0.16}, "gap_eV": {"r²SCAN+rVV10": 6.42, "HSE06-D3(BJ)": 7.48}, "dipole_e_Å": -0.28}]}, "structures": {"about": "Positions in Å of the reacting groups and the atoms that hold them, with the vacuum along +z. The minima and saddles are r²SCAN+rVV10's. The slab is periodic in its plane, so two bonded atoms may be printed a cell apart.", "the path's start": "O63 7.20 2.77 13.52; Si69 6.09 -0.68 14.39; Si74 7.48 1.85 14.85; O77 6.20 0.83 14.95; O78 8.73 0.79 14.74; O98 7.65 2.73 16.16; Cl102 3.85 3.10 14.93; H103 4.60 2.07 15.13", "the saddle": "O63 7.14 2.69 13.47; Si69 6.18 -0.77 14.42; Si74 7.56 1.92 14.85; O77 6.30 0.74 15.19; O78 8.54 0.61 14.46; O98 8.55 2.61 15.91; Cl102 5.56 3.17 15.94; H103 5.53 1.30 15.54", "the path's end": "O63 7.30 2.91 13.58; Si69 5.99 -0.65 14.29; Si74 8.07 2.46 14.95; O77 5.78 0.93 14.51; O78 8.80 0.98 14.87; O98 9.29 3.48 15.32; Cl102 6.88 2.55 16.62; H103 5.40 1.23 15.34"}, "run_times": ["search for the lowest product with the learned potential PET-MAD and D3(BJ) (103 atoms): 709 s on 16 vCPUs (AMD EPYC).", "search for the step's paths with the learned potential PET-MAD and D3(BJ) (103 atoms): 5,051 s on 16 vCPUs (AMD EPYC).", "starts for a second search with the learned potential PET-MAD and D3(BJ) (103 atoms): 355 s on 8 vCPUs (AMD EPYC).", "searches for saddles and their ends with a learned potential, and not DFT (103 atoms): 46 s on one shared H100.", "single points on a second search's paths with the learned potential PET-MAD and D3(BJ) (103 atoms): 89 s on 4 vCPUs (AMD EPYC).", "r²SCAN+rVV10 relaxation, with the learned potential PET-MAD choosing the steps, 6 runs (101 to 103 atoms): 41 to 119 s each on 16 vCPUs (AMD EPYC, AMD EPYC 9755).", "r²SCAN+rVV10 single point, with a search for lower electronic states, 10 runs (101 to 103 atoms): 52 to 110 s each on 16 vCPUs (AMD EPYC, AMD EPYC 9755, Intel Xeon).", "r²SCAN+rVV10 relaxation of a molecule in the DFT code, with the learned potential PET-MAD choosing the steps (2 atoms): 11 s on 8 vCPUs (AMD EPYC).", "r²SCAN+rVV10 single point of a molecule in the DFT code, with a search for lower electronic states (2 atoms): 15 s on 8 vCPUs (AMD EPYC).", "r²SCAN+rVV10 search for saddles and their ends in the DFT code, with the learned potential PET-MAD choosing the steps (103 atoms): 1,557 s on 16 vCPUs (AMD EPYC).", "rev-vdW-DF2 single point, with a search for lower electronic states, 2 runs (101 to 103 atoms): 34 to 61 s each on 16 vCPUs (AMD EPYC, AMD EPYC 9755).", "RPBE single point, with a search for lower electronic states, 2 runs (101 to 103 atoms): 28 to 38 s each on 16 vCPUs (AMD EPYC, AMD EPYC 9755).", "HSE06-D3(BJ) single point, with a search for lower electronic states (103 atoms): 13 s on one H100.", "ωB97M-V single point, with a search for lower electronic states, 2 runs (101 to 103 atoms): 22 to 30 s each on one H100.", "rev-vdW-DF2 single point of a molecule in the DFT code, with a search for lower electronic states (2 atoms): 12 s on 8 vCPUs (AMD EPYC).", "RPBE single point of a molecule in the DFT code, with a search for lower electronic states (2 atoms): 6 s on 8 vCPUs (AMD EPYC).", "HSE06-D3(BJ) single point of a molecule in the DFT code, with a search for lower electronic states (2 atoms): 14 s on 8 vCPUs (AMD EPYC).", "ωB97M-V single point of a molecule in the DFT code, with a search for lower electronic states (2 atoms): 33 s on 8 vCPUs (AMD EPYC).", "HSE06-D3(BJ) single point, with a search for lower electronic states (101 atoms): 22 s on one H200.", "rev-vdW-DF2 single points on 3 structures in the DFT code, with a search for lower electronic states (103 atoms): 107 s on 16 vCPUs (AMD EPYC).", "RPBE single points on 3 structures in the DFT code, with a search for lower electronic states (103 atoms): 87 s on 16 vCPUs (AMD EPYC).", "HSE06-D3(BJ) single points on 3 structures in the DFT code, with a search for lower electronic states (103 atoms): 41 s on one H200.", "ωB97M-V single points on 3 structures in the DFT code, with a search for lower electronic states (103 atoms): 70 s on one H100.", "r²SCAN+rVV10 force constants by finite differences in the DFT code, 4 runs (101 to 103 atoms): 304 to 500 s each on 16 vCPUs (AMD EPYC).", "r²SCAN+rVV10 force constants by finite differences in the DFT code (2 atoms): 27 s on 8 vCPUs (AMD EPYC).", "search for adsorbed complexes with the learned potential PET-MAD and D3(BJ) (103 atoms): 632 s on 16 vCPUs (Intel Xeon).", "single points of a molecule or a capped cluster in HSE06-D3(BJ), ωB97M-V, r²SCAN+rVV10, in a triple-zeta basis, in the DFT code, 7 runs (2 to 14 atoms): 3 to 15 s each on 8 vCPUs (AMD EPYC, AMD EPYC 9755).", "CCSD(T) of a molecule or a capped cluster in a triple-zeta basis, with MP2 in a quadruple-zeta one, in the DFT code, 6 runs (12 to 14 atoms): 26 to 43 s each on 16 vCPUs (AMD EPYC, AMD EPYC 9755).", "CCSD(T) of a molecule or a capped cluster in a triple-zeta basis, with MP2 in a quadruple-zeta one, in the DFT code (2 atoms): 3 s on 8 vCPUs (AMD EPYC)."]}